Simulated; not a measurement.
{"formula": "LiCaCoH6", "space_group": "F-43m", "property": "relaxed structure and formation energy", "method": {"name": "r²SCAN", "program": "dft", "known_error": "On compounds other than oxides and halides in our tests, it missed measured formation enthalpies by 0.06 eV per atom and volumes by 1.6% on average. Its competing phases and elements may have used any of our builds. Put on one zero, their energies agreed within 0.13 meV per atom in nine of ten, but about one magnetic run in fifty ended in another state."}, "notes": ["A learned potential took the relaxation's first steps, and DFT finished it. No distortion of lower symmetry was looked for, except any that an order of spins or orbitals brings, so the crystal may be unstable against one.", "The hull is built from a list of measured and predicted phases of these elements, in the same method. Most of those were relaxed by a learned potential and then loosely by DFT, which in a few left the potential's cell as it was.", "In our tests the cohesive energies of 22 transition metals missed by 0.4 eV per atom on average, and a compound carries its elements' errors in proportion.", "The formation energy leaves out zero-point energy, which matters with so much hydrogen.", "Our list of phases has no other structure of this formula, so none was compared.", "The gap in r²SCAN is typically 20 to 30% too narrow, by our tests."], "structure": {"cell": {"a": 6.75}, "sites": [["Li", "4a", 0, 0, 0], ["Ca", "4b", 0.5, 0.5, 0.5], ["Co", "4c", 0.25, 0.25, 0.25], ["H", "24g", 0.024, 0.25, 0.25]], "relaxed_in": "r²SCAN", "before_relaxation": {"source": "a calculated one, made by putting other elements into a structure from the Materials Project or the Crystallography Open Database and relaxing it with the learned potential PET-OMat", "space_group": "F-43m", "cell": {"a": 6.785}, "sites": [["Li", "4a", 0, 0, 0], ["Ca", "4b", 0.5, 0.5, 0.5], ["Co", "4c", 0.25, 0.25, 0.25], ["H", "24g", 0.0232, 0.25, 0.25]]}}, "values": {"formation_energy_eV_per_atom": -0.492, "energy_above_hull_meV_per_atom": 0, "cohesive_energy_eV_per_atom": 2.98, "band_gap_eV": 2.55, "gap_is_direct": true, "least_direct_gap_eV": 2.55, "density_g_per_cm3": 2.42, "volume_Å3_per_atom": 8.54, "magnetic_order": "none", "dimensions_of_bonding": 3, "is_polar": false, "nearest_neighbours_Å": {"Co–H": 1.53, "Ca–H": 2.39, "Li–H": 2.39}, "neighbours": {"Li": "12 H at 2.39 Å [LiH₁₂ cuboctahedron]", "Ca": "12 H at 2.39 Å [CaH₁₂ cuboctahedron]", "Co": "6 H at 1.53 Å [CoH₆ octahedron]", "H": "1 Co at 1.53 Å, 2 Li at 2.39 Å and 2 Ca at 2.39 Å"}, "shortest_distances_of_other_pairs_Å": {"Li–Co": 2.92, "Ca–Co": 2.92, "Li–Ca": 3.38}, "lowest_mixture_of_other_formulas": [{"formula": "Ca3Co2H12", "space_group": "P-3m1", "share_of_atoms": 0.63, "formation_energy_eV_per_atom": -0.503, "structure_is_by_analogy": true}, {"formula": "Li3CoH6", "space_group": "P-31c", "share_of_atoms": 0.37, "formation_energy_eV_per_atom": -0.389, "structure_is_from": "our own calculations"}], "energy_above_that_mixture_meV_per_atom": -31}, "notes_on_the_results": {"notes": ["Through its 12 H, Li shares faces with 6 Ca and 4 Co, and corners with 12 Li. Through its 12 H, Ca shares faces with 6 Li and 4 Co, and corners with 12 Ca. Through its 6 H, Co shares faces with 4 Li and 4 Ca.", "The formation energy is relative to bcc Li, fcc Ca, ferromagnetic fcc Co (lower in r²SCAN than its usual form) and H₂ molecules.", "No moments survive from a start with parallel spins.", "The band gap is direct, at X. The valence bands are as high at W, to within 0.01 eV."]}, "run_times": {"relaxation_and_ground_state": ["r²SCAN single point, 2 runs (9 atoms): 5 s (5×5×5 k-mesh, spin-polarised) and 6 s (8×8×8 k-mesh) on 4 vCPUs.", "r²SCAN relaxation (9 atoms, 5×5×5 k-mesh, 6 steps): 8 s on 4 vCPUs (AMD EPYC).", "r²SCAN single point with band energies, 3 runs (9 atoms, 5×5×5 k-mesh): from 5 s (bands at 23 k-points) to 6 s (bands at 11 k-points) on 4 vCPUs (AMD EPYC), summing to 17 s.", "Together these used 2.4 vCPU-minutes."]}}